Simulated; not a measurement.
{"formula": "CsI", "space_group": "Pm-3m", "property": "the electronic and static permittivities, Born charges and optical vibrations at Γ", "method": {"name": "the dielectric response, starting from the crystal as relaxed in PBE+D3", "program": "our DFT code", "run_in": "PBE+D3", "as_run": ["Our DFT code calculated the response to a field and the vibrations at Γ by perturbation theory in PBE+D3, for the relaxed crystal. The k-mesh may be coarse for the vibrations. It wasn't refined further, since a small error in their forces would change the static permittivity by under 4%."], "by_quantity": ["birefringence: PBE+D3, of the electrons alone, at long wavelengths; in size", "refractive index: PBE+D3, of the electrons alone, at long wavelengths"], "in_general": "Perturbation theory gives the electronic permittivity and, except in most magnets, the Born charges. Where it can't take the ground state's functional, another stands in. Harmonic vibrations give the ions' part. Against measurements, r²SCAN's electronic permittivity was typically 5% off (HSE06's 2%), at worst 31% high or 66% low, and the top frequency 3%. Across 120 crystals, r²SCAN's static permittivity was typically 4% off below 20, and 21% above. Our DFT code gives the electrons' response and force constants. A repeat uses VASP. Our own scripts take slopes where runs give only forces or Berry phases, impose symmetry and sum rules, find the modes, and apply Gonze and Lee's formulas."}, "caution": "Some of these results are doubtful; see the notes after them.", "structure": {"cell": {"a": 4.561}, "sites": [["Cs", "1a", 0, 0, 0], ["I", "1b", 0.5, 0.5, 0.5]], "relaxed_in": "PBE+D3", "starting_structure": "a measured one from the Crystallography Open Database"}, "values": {"electronic_permittivity": 3.36, "static_permittivity": 7.5, "refractive_index": 1.832, "birefringence": 0, "lowest_optical_vibration_at_Γ_in_cm⁻¹": 58, "highest_vibration_at_Γ_without_the_longitudinal_shift_in_cm⁻¹": 58, "highest_vibration_at_Γ_with_the_longitudinal_shift_in_cm⁻¹": 87}, "notes_on_the_results": {"notes": ["Our DFT code calculated the response to a field and the vibrations at Γ by perturbation theory in PBE+D3, for the relaxed crystal. The k-mesh may be coarse for the vibrations. It wasn't refined further, since a small error in their forces would change the static permittivity by under 4%.", "Electronic permittivity ε∞, with the ions held: 3.36. Well below the gap and above the vibrations, the mean gives a refractive index of 1.832.", "Born charges in e, as means over directions: Cs +1.32, I −1.32.", "Static permittivity, with the ions free and the cell held: 7.52. The ions' part comes from the vibration at 58 cm⁻¹, whose kinetic energy is 51% I and 49% Cs.", "Optical vibrations at Γ, without the longitudinal shift, in cm⁻¹: 58* (×3). Those marked * are infrared-active. With the field that a long polar wave brings, the highest frequency in any direction is 87 cm⁻¹."]}, "run_times": {"this_calculation": ["Our DFT code, PBE+D3 DFPT Γ-point phonons, permittivity and Born charges with their ground state (2 atoms, 5×5×5 k-mesh, 6×6×6 k-mesh for the field's response in a reduced basis): 11 s on 4 vCPUs (Intel Xeon)."]}}